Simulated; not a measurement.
{"formula": "SrCaNi3", "space_group": "P3m1", "property": "magnetic ground state among collinear orders", "method": {"name": "r²SCAN+rVV10", "program": "dft", "known_error": "On metals of V to Ni other than oxides and halides in our tests, it told rightly whether a magnet has a net moment or is an antiferromagnet in 82 of 96, made strong magnets' net moments 14% too large on average, and gave moments to 13 of 22 that have no magnetic order. Its competing phases and elements may have used any of our builds. Put on one zero, their energies agreed within 0.13 meV per atom in nine of ten, but about one magnetic run in fifty ended in another state."}, "notes": ["The moments are spins alone, and a site's is that within a sphere whose radius is about 0.4 of its atom's shortest bond.", "A label such as Ni1 counts that element's sites, in the structure's order.", "Moments that are too large can reverse the polarisation's sign, as they do in iron.", "In our tests, without rVV10, r²SCAN made most magnetic metals' net moments too large, a few by over half. A weak moment can be several times too large, and even a large one may not be real."], "caution": "Some of these results are doubtful; see the notes after them.", "structure": {"cell": {"a": 4.02, "c": 8.318}, "sites": [["Sr", "1a", 0, 0, 0], ["Ca", "1b", "1/3", "2/3", 0.4392], ["Ni", "1a", 0, 0, 0.6663], ["Ni", "1b", "1/3", "2/3", 0.7533], ["Ni", "1c", "2/3", "1/3", 0.7067]], "relaxed_in": "r²SCAN+rVV10", "starting_structure": "a calculated one from the Open Quantum Materials Database"}, "values": {"magnetic_order": "ferromagnetic", "kind_of_order_is_decided_in_this_method": false, "net_moment_μB_per_formula_unit": 0.59, "magnetisation_T": 0.059, "site_moments_μB": {"Ni1": 0.25, "Ni2": 0.22, "Ni3": 0.4}, "spin_polarisation_at_fermi_level_percent": -31, "list_of_orders": [{"order": "parallel spins", "energy_meV_per_magnetic_atom": 0}, {"order": "no moments", "energy_meV_per_magnetic_atom": 0.6}, {"order": "spins opposed in all of the Ni1–Ni2 pairs at 7.94 Å", "energy_meV_per_magnetic_atom": 0.6}]}, "ground_state": {"method": "r²SCAN+rVV10", "program": "dft", "energy_above_hull_meV_per_atom": 43}, "notes_on_the_results": {"notes": ["By their coarse meshes of k-points, the list's energies can be several meV off.", "The polarisation is averaged over about 0.1 eV, and is negative since it favours the minority spin.", "The magnetic order is undecided, since the lowest states are too close to rank with confidence. One of them has opposed spins and no net moment, and the values are for another. DFT often gives a metal weak moments that the real one lacks, so this one's may not be real.", "This is the lowest state found from 17 collinear starts. The list's distances and energies, per Ni, are from rougher runs with fewer k-points, on the structure relaxed from parallel spins. With the full k-points, and relaxed only where that promised a gain, the best other state (spins opposed in all of the pairs at 7.94 Å) lies 0.8 meV per Ni higher."]}}